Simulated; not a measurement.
{"formula": "BaLa7Mg5Nb3O24", "space_group": "P1", "property": "orbital make-up of the electronic states", "method": {"name": "r²SCAN, with Löwdin's projections of the states", "program": "our DFT code", "known_error": "In our tests on 61 crystals, our DFT code and VASP agreed within 0.05 eV on a centre and 1 point on a share nine times in ten, but another choice of orbitals often changes a share by 10 to 60% of itself, and typically moves a centre by 0.1 eV, or by 0.3 for an early metal's d and 0.7 for a metal's p."}, "notes": ["Our DFT code projects the states on free atoms' orbitals, made orthogonal by Löwdin's method, and our own script averages over energy, so counts and shares are approximate.", "A shell's centre is the mean energy of the middle 80% of its filled states, over all its element's atoms, and its marks are the means around their 10% and 90% points. Its count includes its share of the bonds, so a formally empty shell has one too.", "What a shell has below the lowest energy that is counted, as in the 2s bands of N, O and F, is left out, so its count can be short.", "Energies are from the valence-band top, and states are counted down to −12 eV, or −17 for Ba 5p. A shell may have gaps between its marks, so its centre is a mean and needn't be a level. Weight in a distant band can pull a mark far out, and the centre too.", "The shares of the highest filled and the lowest empty state are means over any states that are degenerate with them. Those within 0.3 eV can differ, since a flatter band nearby can outweigh that state.", "The rest of the states lies in shells that aren't named, such as most elements' outer s, or in no orbital, as between the atoms. Most metals' empty p shells aren't projected on, so their neighbours' counts and shares take in part of that weight.", "The empty d shell of Ba is projected on for the shares, and not for the counts.", "The d shells of Ba and La are wide enough to take in part of the neighbours' states, so their weight in the filled states can be too high.", "The f shell of La is empty in the free atom, so its count is mixed in from other states, and its weight in the filled states depends much on the projection.", "r²SCAN puts the empty f levels of La too low, so their share of the lowest empty states can be too high.", "These states are calculated without spin–orbit coupling, which would split Ba 5p.", "The remaining notes are on the crystal's structure and ground state.", "In a wide-gap oxide of Ti, V, Nb, Ta, Mo or W, the gap in r²SCAN is typically 0 to 15% below the measured edge of absorption, by our tests."], "values": {"filled_shells": {"Ba 5p": {"electrons_per_atom": 5.9, "centre_eV": -10.43, "lower_mark_eV": -10.6, "upper_mark_eV": -8.3}, "La 5d": {"electrons_per_atom": 1.2, "centre_eV": -2.46, "lower_mark_eV": -4.1, "upper_mark_eV": -0.9}, "La 4f": {"electrons_per_atom": 0.2, "centre_eV": -1.56, "lower_mark_eV": -3.4, "upper_mark_eV": -0.5}, "Nb 4d": {"electrons_per_atom": 2.5, "centre_eV": -3.81, "lower_mark_eV": -4.6, "upper_mark_eV": -2.6}, "O 2p": {"electrons_per_atom": 5.0, "centre_eV": -2.02, "lower_mark_eV": -4.0, "upper_mark_eV": -0.6}}, "shares_within_0.3_eV_of_the_valence_band_top_percent": {"O 2p": 91, "La 5d": 3, "La 4f": 2, "the rest": 4}, "shares_within_0.3_eV_of_the_conduction_band_bottom_percent": {"Nb 4d": 61, "O 2p": 18, "La 5d": 8, "La 4f": 8, "Ba 5d": 1, "the rest": 4}, "shares_of_the_highest_filled_state_percent": {"O 2p": 92, "La 5d": 3, "La 4f": 1, "the rest": 3}, "shares_of_the_lowest_empty_state_percent": {"Nb 4d": 63, "O 2p": 14, "La 4f": 9, "La 5d": 9, "Ba 5d": 1, "the rest": 5}}, "structure": {"cell": {"a": 5.646, "b": 9.766, "c": 9.802, "alpha": 80.53, "beta": 90.28, "gamma": 73.21}, "sites": [["Ba", "1a", 0.0025, -0.0006, -0.0027], ["La", "1a", 0.1539, 0.7332, 0.3842], ["La", "1a", 0.2388, 0.5088, 0.7357], ["La", "1a", 0.3831, 0.2548, 0.1098], ["La", "1a", 0.5087, 0.9807, 0.5026], ["La", "1a", 0.6344, 0.7404, 0.8472], ["La", "1a", 0.7544, 0.5111, 0.2588], ["La", "1a", 0.8674, 0.2749, 0.6103], ["Mg", "1a", 0.0638, 0.88, 0.6801], ["Mg", "1a", 0.3224, 0.3717, 0.4314], ["Mg", "1a", 0.5661, 0.8738, 0.184], ["Mg", "1a", 0.6928, 0.6265, 0.5548], ["Mg", "1a", 0.8145, 0.378, 0.9304], ["Nb", "1a", 0.1929, 0.6258, 0.0575], ["Nb", "1a", 0.4378, 0.1241, 0.804], ["Nb", "1a", 0.9441, 0.1268, 0.3094], ["O", "1a", 0.0257, 0.039, 0.506], ["O", "1a", 0.088, 0.7262, 0.8639], ["O", "1a", 0.1754, 0.248, 0.3195], ["O", "1a", 0.1652, 0.2731, 0.8732], ["O", "1a", 0.2321, 1.0025, 0.7757], ["O", "1a", 0.2196, -0.0212, 0.2523], ["O", "1a", 0.3526, 0.2205, 0.6086], ["O", "1a", 0.309, 0.5171, 0.2475], ["O", "1a", 0.4085, 0.7763, 0.6286], ["O", "1a", 0.4277, 0.7397, 0.0703], ["O", "1a", 0.4562, 0.4798, 0.9757], ["O", "1a", 0.4592, 0.4993, 0.5378], ["O", "1a", 0.5114, 0.0314, 0.0046], ["O", "1a", 0.5819, 0.7273, 0.3562], ["O", "1a", 0.6568, 0.2514, 0.8225], ["O", "1a", 0.6799, 0.2789, 0.3823], ["O", "1a", 0.7169, 0.9762, 0.7409], ["O", "1a", 0.7119, 1.0118, 0.2866], ["O", "1a", 0.8343, 0.2365, 0.1179], ["O", "1a", 0.7992, 0.5249, 0.7561], ["O", "1a", 0.9156, 0.7586, 0.5751], ["O", "1a", 0.9255, 0.7557, 0.143], ["O", "1a", 0.9751, 0.4771, 0.4794], ["O", "1a", 0.9764, 0.4982, 0.0427]], "relaxed_in": "r²SCAN", "starting_structure": "a calculated one from the Materials Project"}, "ground_state": {"method": "r²SCAN", "program": "our DFT code", "energy_above_hull_meV_per_atom": 14, "magnetic_order": "none"}, "notes_on_the_results": {"notes": ["The highest energy at which Ba 5p holds most of the states is −10.20 eV, and the next band begins 5.15 eV above that."]}, "run_times": {"this_property": ["Our DFT code, r²SCAN single point with density of states, 2 runs (40 atoms, 45 k-points, 396-point k-mesh for the density of states): 5.6 to 6.3 min each on 16 vCPUs (AMD EPYC).", "Of these, the runs added for the analysis of the shells used 90 vCPU-minutes.", "Of these, the runs added for the analysis of the band edges used 1.7 vCPU-hours."]}}